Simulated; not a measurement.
{"formula": "AlN", "crystal": "AlN", "space_group": "P6_3mc", "property": "how much a point defect lowers the lattice thermal conductivity", "of": {"defect": "Mg between the atoms", "charge": 0, "unpaired_electrons": 0, "masses_amu": {"Mg": 24.3}, "1e20_per_cm3_as_percent_of_the_atoms": 0.1}, "series": ["Defects between the atoms in AlN, at a charge of 0, as scatterers of heat", "Mg between the atoms in AlN, at each charge, as a scatterer of heat", "Mg between the atoms in different crystals, at a charge of 0, as a scatterer of heat"], "method": {"programs": "VASP 6.6.1 for the forces, phono3py 4.13 for three-phonon scattering and the Boltzmann equation, FourPhonon 1.3 for four-phonon scattering, and our own scripts for the sum over the three lowest branches, isotope scattering (by Tamura's formula), relaxations, force constants and T-matrix", "steps": ["The defect's spin and starting structure were taken from a separate search of ours in VASP, among several structures.", "It was relaxed in r²SCAN in supercells of 72 and 192 sites, and from r²SCAN's structure in HSE06 and in PBEsol in 72, each at that method's own lattice constants. Since one k-point can distort a defect in the small supercell, r²SCAN relaxed it there with 3 symmetric ones, and the force that one alone then leaves was taken out of the other two methods' relaxations. Its distances and stretching constants are given for the large supercell in r²SCAN, and for the small one in the other two.", "In each of those, force constants were calculated for the guest and its first neighbours, and for any far-moved or spin-bearing atoms and their neighbours, by moves of ±0.02 Å, with symmetry used for equivalent atoms. HSE06 and PBEsol take the change from the small supercell to the large one from r²SCAN. Further out, to about 9 Å, the change in the force constants comes from the defect's strain and the pure crystal's third-order constants.", "Each phonon's rate of scattering is the T-matrix's, which holds to all orders for one defect in an endless crystal (after Mingo and others, 2010). It's averaged over the defect's orientations, multiplied by the concentration, and added to the phonon's other rates. A rate that is given for a frequency is a weighted mean over the phonons within about 12% of it, each scaled to it as the fourth power (or within about 20% and as the square, for the pure crystal's). So near a sharp resonance it can be far from the rate at that very frequency. Mass and bonds interfere, so their separate parts don't add up to the whole. A resonance here is a frequency at which one scattering channel's phase shift rises through an odd multiple of π/2, where that channel scatters as strongly as it can. It may be sharp or very broad, and is counted only if the shift goes on by at least 0.1π before it falls back. The shifts are found with the crystal's spectrum smoothed over about 0.2% of its highest frequency, so a resonance that needs a sharper feature of that spectrum, such as a flat band's edge, isn't counted. In 200 tests on coarser grids of frequencies and wavevectors, 96% gave the same result within 3%. In the others the lowest resonance moved by up to 60%, or was found on only one grid.", "The pure crystal was relaxed in each method, at 0 K and with no thermal expansion. HSE06's was relaxed in r²SCAN with the hybrid's change in the forces and stress added, as found in a supercell of 72 atoms.", "Its harmonic force constants come from moving each atom by ±0.02 Å, in r²SCAN in a supercell of 192 atoms. HSE06's and PBEsol's are those, plus the method's own difference from r²SCAN in 72 atoms. Each supercell has one k-point, away from Γ, and a cutoff of 420 eV. The dipoles' long-range part has VASP's Born charges in PBEsol, and the electronic permittivity in r²SCAN from our DFT code. It's multiplied by 1.01 in HSE06 and 0.92 in PBEsol, as fitted to their distant force constants.", "Its third- and fourth-order constants were fitted to the forces in small, randomly shaken supercells, in r²SCAN and in PBEsol. HSE06 has no fit of its own. It takes r²SCAN's, with the third order multiplied by 0.99, the ratio of the two methods' cubic forces in one shaken supercell.", "The conductivity is the lattice's alone, with three-phonon, four-phonon and natural isotope scattering, and is a mean over directions unless one is named. Relaxation times were summed over a mesh of 10,625 wavevectors, except in the three lowest branches, which our own script summed over 6,000 distinct ones that crowd towards Γ. There the three- and four-phonon rates are interpolated, with the three-phonon ones near Γ calculated on meshes two and four times as fine. For longer waves than were calculated, both are taken to fall as the square of the frequency. What the full solution of the Boltzmann equation adds to the relaxation times' result was taken from a mesh of 2,025 wavevectors, and the tunnelling between branches was added."], "known_error": "This method missed our pass mark against measurements at 300 K. For 11 impurities that give few free carriers, r²SCAN's added thermal resistivity is typically off by a factor of 1.6, either way, where the mark was 1.5. The worst three are off by 2.5 to 3, and the conductivity itself typically by 22%. Of 21 pairs of their samples that differ clearly, 15 are in the right order. A twelfth impurity gave no result. No interstitial is in that check. The change in the force constants is cut off beyond the nearest atoms, in every method alike. Against r²SCAN's own forces for a frozen sound wave, on ten dopants, that put the bonds' part of the scattering off by about 10% in the middle of the acoustic band, and by a typical factor of 1.5 (2.7 at worst) at the lowest frequencies tested, either way. Against published calculations of 12 defects, r²SCAN's added resistivity is within 40% for nine. For three shallow dopants it's about two to four times smaller than theirs, which we haven't explained."}, "results": {"r²SCAN": {"mean_conductivity_at_300_K_W_per_m_K": {"pure": 339, "1e17 per cm³": 338, "1e18 per cm³": 329, "1e19 per cm³": 269, "1e20 per cm³": 136, "1e21 per cm³": 50.3}, "defects_per_cm3_that_lower_it_by": {"a tenth": 3.9e+18, "half": 5.6e+19}, "with_1e20_defects_per_cm3": {"fall_at_300_K_percent": 60, "added_thermal_resistivity_at_300_K_m_K_per_kW": 4.4, "conductivity_at_300_K_with_part_of_the_scattering_W_per_m_K": {"the change of the bonds alone, as if the guest had no mass": 144}, "other_conductivities_W_per_m_K": {"across c, at 300 K": {"pure": 347, "with_defects": 145}, "along c, at 300 K": {"pure": 324, "with_defects": 119}, "at 200 K": {"pure": 724, "with_defects": 205}, "at 400 K": {"pure": 219, "with_defects": 106}, "at 600 K": {"pure": 129, "with_defects": 75.7}, "with boundaries that limit free paths to 20 nm, at 300 K": {"pure": 36.8, "with_defects": 23.8}, "with boundaries that limit free paths to 100 nm, at 300 K": {"pure": 103, "with_defects": 45.2}, "with boundaries that limit free paths to 1000 nm, at 300 K": {"pure": 227, "with_defects": 78.7}}, "below_which_half_of_the_heat_is_carried_by_relaxation_times_at_300_K": {"frequency_THz": {"pure": 5.4}, "free_path_nm": {"pure": 280}}, "mean_scattering_rates_of_phonons_at_300_K_per_ns": {"2 THz": {"in_the_pure_crystal": 3.2}, "3 THz": {"in_the_pure_crystal": 7.0}, "4 THz": {"by_the_defects": 23, "by_their_bonds_alone": 20, "in_the_pure_crystal": 13}, "6 THz": {"by_the_defects": 220, "by_their_bonds_alone": 180, "in_the_pure_crystal": 32}, "8 THz": {"by_the_defects": 210, "by_their_bonds_alone": 190, "in_the_pure_crystal": 63}, "12 THz": {"by_the_defects": 220, "by_their_bonds_alone": 240, "in_the_pure_crystal": 150}}}, "lowest_resonance": {"frequency_THz": 3.4}, "the_guest's_neighbours": [{"to": "1 N", "distance_Å": 1.95, "stretching_constant_eV_per_Å2": 10.2}, {"to": "1 N", "distance_Å": 1.98, "stretching_constant_eV_per_Å2": 8.6}, {"to": "2 N", "distance_Å": 2.13, "stretching_constant_eV_per_Å2": 2.8}, {"to": "1 Al", "distance_Å": 2.48, "stretching_constant_eV_per_Å2": 6.4}], "principal_stiffnesses_against_moving_that_atom_alone_eV_per_Å2": {"Mg": [7.8, 17.0, 20.9]}}, "HSE06": {"no_result": "In r²SCAN the defect relaxed to different structures in the two supercells, with an atom 0.77 Å apart, so the small supercell's force constants in HSE06 can't be corrected for its size."}, "PBEsol": {"no_result": "In r²SCAN the defect relaxed to different structures in the two supercells, with an atom 0.77 Å apart, so the small supercell's force constants in PBEsol can't be corrected for its size."}}, "structure": {"host": {"cell_in_Å": {"r²SCAN": {"a": 3.105, "c": 4.976}, "HSE06": {"a": 3.104, "c": 4.975}, "PBEsol": {"a": 3.113, "c": 4.982}}, "sites_in_r²SCAN": [["Al", "2b", 0.3333, 0.6667, 0.0017], ["N", "2b", 0.3333, 0.6667, 0.3833]], "starting_structure": "a measured one from the Crystallography Open Database"}, "the_guest's_place_in_r²SCAN_as_fractions_of_the_cell": [0.367, 0.735, 0.034], "nearby_atoms_in_r²SCAN_in_Å_from_the_guest_with_x_along_a_and_y_in_the_plane_of_a_and_b": [["Mg", 0.0, 0.0, 0.0], ["N", 0.0, 1.77, -0.81], ["N", 0.0, -0.18, 1.97], ["N", 1.57, -1.23, -0.75], ["N", -1.57, -1.23, -0.75], ["Al", 0.0, -2.15, -1.24], ["Al", 0.0, 1.63, 2.39], ["Al", -1.55, 2.53, -0.17], ["Al", 1.55, 2.53, -0.17], ["Al", 1.57, -1.06, 2.43], ["Al", -1.57, -1.06, 2.43], ["Al", 3.09, -0.2, -0.17], ["Al", -3.09, -0.2, -0.17], ["Al", 0.0, 1.64, -2.67], ["N", 0.0, -0.13, -3.32]]}, "notes": {"on all the methods": ["These values are for this defect alone, spread at random, with no clusters or precipitates. The higher concentrations may be far more than the crystal can dissolve.", "In r²SCAN the defect has less symmetry in the small supercell than in the large one. So where HSE06 and PBEsol split neighbours or stiffnesses that are alike in r²SCAN, that's probably their small supercell's doing.", "Spin–orbit coupling is left out.", "In r²SCAN, the added resistivity at 1e20 per cm³ changes by 2.1% without the finest mesh of wavevectors, by relaxation times.", "The pure crystal's own force constants and scattering rates were calculated once beforehand, in 203 core-hours, which the runs below leave out."], "on r²SCAN": ["So only the large supercell's force constants are used."]}, "run_times": ["r²SCAN relaxation in VASP, 6 runs (73 to 193 atoms): 657 to 1,601 s each on 32 vCPUs (AMD EPYC).", "r²SCAN relaxation in VASP (73 atoms): 56 s on 16 vCPUs (Intel Xeon).", "r²SCAN force constants in VASP, 3 runs (73 atoms): 781 to 2,881 s each on 16 vCPUs (AMD EPYC, Intel Xeon).", "the change in the force constants, and the supercell's stability, 8 runs: 2 to 3 s each on 4 vCPUs (AMD EPYC).", "r²SCAN force constants in VASP, 7 runs (193 atoms): 1,351 to 3,906 s each on 32 vCPUs (AMD EPYC, Intel Xeon).", "the T-matrix, and the Boltzmann equation in phono3py: 218 s on 16 vCPUs (Intel Xeon).", "the scattering's phase shifts, for any resonances: 75 s on 16 vCPUs (Intel Xeon).", "HSE06 relaxation in VASP (73 atoms): 552 s on 16 vCPUs (AMD EPYC).", "HSE06 force constants in VASP, 5 runs (73 atoms): 675 to 2,441 s each on 16 vCPUs (AMD EPYC, Intel Xeon).", "PBEsol relaxation in VASP (73 atoms): 188 s on 16 vCPUs (AMD EPYC).", "PBEsol force constants in VASP (73 atoms): 2,193 s on 16 vCPUs (AMD EPYC)."]}